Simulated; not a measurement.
{"series": "Core levels after adsorption of compounds of C on bare C54-TiSi₂(001)", "what_changes": "the ligands", "about": "These values are gathered from the members' own records, and the series may have further members that aren't given here. A pair of members is compared in the methods that have both. The methods disagree on it if two put it in opposite orders, each by more than any stated margin, and it's otherwise too close to tell if one is within that margin. Signs are counted likewise. A percentage is null where the mean size is within the margin. Agreement between methods doesn't show that they're right.", "quantities": [{"quantity": "F 1s binding energy from the Fermi level, in eV", "methods_and_checks": ["Plane-wave PAW DFT in VASP 6.6.1, as the difference of total energies with and without a core hole, corrected on a surface for the hole's periodic images. Each functional takes the same structure, which r²SCAN+rVV10 in our DFT code relaxed, mostly from a learned potential's proposal. Each element's binding energies are tied to one measured line, so the functionals' agreement on their size shows little, and it's their changes between members that test them. The runs have a frozen core, and on our test molecules r²SCAN's 2p shifts of Al, Si, P and S were on average 6 to 7% larger than all-electron PySCF's, by up to 0.6 eV, and some metals' were off by as large a share or more. A small shift whose initial- and final-state parts nearly cancel can be off by a larger one. A member with unlike atoms of an element gives the sort that its note names. Unless the quantity names an element, that atom can be of another element from one member to the next, as the one that binds comes first. Outside metals each face has its own zero, its vacuum level, so a change of binding energy between faces includes that of their potentials, and spectra wouldn't show it as it stands. Members can differ in their site and coverage, and their own records have the known errors."], "members": [{"member": "CH3F", "note": "1s of F in CH3F, bonded to C, and to Ti of the surface; its sort is unchecked against measurements", "r²SCAN": 687.83, "RPBE": 687.59, "PBEsol": 687.65}, {"member": "CHF3", "note": "1s of F in CHF3, bonded to C, and to Ti of the surface; its sort is unchecked against measurements", "r²SCAN": 688.87, "RPBE": 688.61, "PBEsol": 688.65}], "agreement": {"margin": 0.1, "all methods": {"on_each_member's_sign": {"agree": 2, "disagree": 0}, "on_each_pair's_order": {"agree": 1, "disagree": 0}}, "RPBE against r²SCAN": {"on_each_member's_sign": {"agree": 2, "disagree": 0}, "on_each_pair's_order": {"agree": 1, "disagree": 0}, "mean_difference": -0.25, "mean_absolute_difference_as_percent_of_the_mean_size": 0.0, "mean_absolute_difference_in_changes_between_members_as_percent_of_their_mean_size": 1.9}, "PBEsol against r²SCAN": {"on_each_member's_sign": {"agree": 2, "disagree": 0}, "on_each_pair's_order": {"agree": 1, "disagree": 0}, "mean_difference": -0.2, "mean_absolute_difference_as_percent_of_the_mean_size": 0.0, "mean_absolute_difference_in_changes_between_members_as_percent_of_their_mean_size": 3.8}}}, {"quantity": "shift of the named atom's line from the free molecule's, in eV", "methods_and_checks": ["Plane-wave PAW DFT in VASP 6.6.1, as the difference of total energies with and without a core hole, corrected on a surface for the hole's periodic images. Each functional takes the same structure, which r²SCAN+rVV10 in our DFT code relaxed, mostly from a learned potential's proposal. Each element's binding energies are tied to one measured line, so the functionals' agreement on their size shows little, and it's their changes between members that test them. The runs have a frozen core, and on our test molecules r²SCAN's 2p shifts of Al, Si, P and S were on average 6 to 7% larger than all-electron PySCF's, by up to 0.6 eV, and some metals' were off by as large a share or more. A small shift whose initial- and final-state parts nearly cancel can be off by a larger one. A member with unlike atoms of an element gives the sort that its note names. Unless the quantity names an element, that atom can be of another element from one member to the next, as the one that binds comes first. Outside metals each face has its own zero, its vacuum level, so a change of binding energy between faces includes that of their potentials, and spectra wouldn't show it as it stands. Members can differ in their site and coverage, and their own records have the known errors."], "members": [{"member": "CH3F", "note": "1s of F in CH3F, bonded to C, and to Ti of the surface; counted from free CH3F's F bonded to C; its sort is unchecked against measurements", "r²SCAN": -1.26, "RPBE": -1.59, "PBEsol": -1.47}, {"member": "CHF3", "note": "1s of F in CHF3, bonded to C, and to Ti of the surface; counted from free CHF3's F bonded to C; its sort is unchecked against measurements", "r²SCAN": -1.92, "RPBE": -2.12, "PBEsol": -2.05}], "agreement": {"margin": 0.1, "all methods": {"on_each_member's_sign": {"agree": 2, "disagree": 0}, "on_each_pair's_order": {"agree": 1, "disagree": 0}}, "RPBE against r²SCAN": {"on_each_member's_sign": {"agree": 2, "disagree": 0}, "on_each_pair's_order": {"agree": 1, "disagree": 0}, "mean_difference": -0.265, "mean_absolute_difference_as_percent_of_the_mean_size": 16.7, "mean_absolute_difference_in_changes_between_members_as_percent_of_their_mean_size": 19.7}, "PBEsol against r²SCAN": {"on_each_member's_sign": {"agree": 2, "disagree": 0}, "on_each_pair's_order": {"agree": 1, "disagree": 0}, "mean_difference": -0.17, "mean_absolute_difference_as_percent_of_the_mean_size": 10.7, "mean_absolute_difference_in_changes_between_members_as_percent_of_their_mean_size": 12.1}}}, {"quantity": "C 1s binding energy from the Fermi level, in eV", "methods_and_checks": ["Plane-wave PAW DFT in VASP 6.6.1, as the difference of total energies with and without a core hole, corrected on a surface for the hole's periodic images. Each functional takes the same structure, which r²SCAN+rVV10 in our DFT code relaxed, mostly from a learned potential's proposal. Each element's binding energies are tied to one measured line, so the functionals' agreement on their size shows little, and it's their changes between members that test them. The runs have a frozen core, and on our test molecules r²SCAN's 2p shifts of Al, Si, P and S were on average 6 to 7% larger than all-electron PySCF's, by up to 0.6 eV, and some metals' were off by as large a share or more. A small shift whose initial- and final-state parts nearly cancel can be off by a larger one. A member with unlike atoms of an element gives the sort that its note names. Unless the quantity names an element, that atom can be of another element from one member to the next, as the one that binds comes first. Outside metals each face has its own zero, its vacuum level, so a change of binding energy between faces includes that of their potentials, and spectra wouldn't show it as it stands. Members can differ in their site and coverage, and their own records have the known errors."], "members": [{"member": "CH3F", "note": "1s of C in CH3F, bonded to 3 H and F; its sort is unchecked against measurements", "r²SCAN": 287.6, "RPBE": 287.37, "PBEsol": 287.3}, {"member": "CHF3", "note": "1s of C in CHF3, bonded to H and 3 F; its sort is unchecked against measurements", "r²SCAN": 292.72, "RPBE": 292.32, "PBEsol": 292.29}], "agreement": {"margin": 0.1, "all methods": {"on_each_member's_sign": {"agree": 2, "disagree": 0}, "on_each_pair's_order": {"agree": 1, "disagree": 0}}, "RPBE against r²SCAN": {"on_each_member's_sign": {"agree": 2, "disagree": 0}, "on_each_pair's_order": {"agree": 1, "disagree": 0}, "mean_difference": -0.315, "mean_absolute_difference_as_percent_of_the_mean_size": 0.1, "mean_absolute_difference_in_changes_between_members_as_percent_of_their_mean_size": 3.3}, "PBEsol against r²SCAN": {"on_each_member's_sign": {"agree": 2, "disagree": 0}, "on_each_pair's_order": {"agree": 1, "disagree": 0}, "mean_difference": -0.365, "mean_absolute_difference_as_percent_of_the_mean_size": 0.1, "mean_absolute_difference_in_changes_between_members_as_percent_of_their_mean_size": 2.5}}}, {"quantity": "shift from the substrate's own line, of a surface atom that the species has changed, in eV", "methods_and_checks": ["Plane-wave PAW DFT in VASP 6.6.1, as the difference of total energies with and without a core hole, corrected on a surface for the hole's periodic images. Each functional takes the same structure, which r²SCAN+rVV10 in our DFT code relaxed, mostly from a learned potential's proposal. Each element's binding energies are tied to one measured line, so the functionals' agreement on their size shows little, and it's their changes between members that test them. The runs have a frozen core, and on our test molecules r²SCAN's 2p shifts of Al, Si, P and S were on average 6 to 7% larger than all-electron PySCF's, by up to 0.6 eV, and some metals' were off by as large a share or more. A small shift whose initial- and final-state parts nearly cancel can be off by a larger one. A member with unlike atoms of an element gives the sort that its note names. Unless the quantity names an element, that atom can be of another element from one member to the next, as the one that binds comes first. Outside metals each face has its own zero, its vacuum level, so a change of binding energy between faces includes that of their potentials, and spectra wouldn't show it as it stands. Members can differ in their site and coverage, and their own records have the known errors."], "members": [{"member": "CH3F", "note": "2p3/2 of surface Ti bonded to 8 Si, and to F of the species; its sort is unchecked against measurements", "r²SCAN": 0.63, "RPBE": 0.58, "PBEsol": 0.59}, {"member": "CHF3", "note": "2p3/2 of surface Ti bonded to 8 Si, and to F of the species; its sort is unchecked against measurements", "r²SCAN": 0.56, "RPBE": 0.51, "PBEsol": 0.52}], "agreement": {"margin": 0.1, "all methods": {"on_each_member's_sign": {"agree": 2, "disagree": 0}, "on_each_pair's_order": {"agree": 0, "disagree": 0, "too_close_to_tell": 1}}, "RPBE against r²SCAN": {"on_each_member's_sign": {"agree": 2, "disagree": 0}, "on_each_pair's_order": {"agree": 0, "disagree": 0, "too_close_to_tell": 1}, "mean_difference": -0.05, "mean_absolute_difference_as_percent_of_the_mean_size": 8.4, "mean_absolute_difference_in_changes_between_members_as_percent_of_their_mean_size": null}, "PBEsol against r²SCAN": {"on_each_member's_sign": {"agree": 2, "disagree": 0}, "on_each_pair's_order": {"agree": 0, "disagree": 0, "too_close_to_tell": 1}, "mean_difference": -0.04, "mean_absolute_difference_as_percent_of_the_mean_size": 6.7, "mean_absolute_difference_in_changes_between_members_as_percent_of_their_mean_size": null}}}]}